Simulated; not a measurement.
{"formula": "MoSeS", "space_group": "P6_3mc", "property": "relaxed structure and formation energy", "method": {"name": "r²SCAN+rVV10", "program": "dft", "known_error": "On layered crystals in our tests, it missed measured formation enthalpies by 0.08 eV per atom and volumes by 1.9% on average. Its competing phases and elements may have used one too. Put on one zero, their energies agreed within 0.13 meV per atom in nine of ten, but about one magnetic run in fifty ended in another state."}, "notes": ["A learned potential took the relaxation's first steps, and DFT finished it. No distortion of lower symmetry was looked for, except any that an order of spins or orbitals brings, so the crystal may be unstable against one.", "The hull is built from a list of measured and predicted phases of these elements, in the same method. Most of those were relaxed by a learned potential and then loosely by DFT, which in a few left the potential's cell as it was.", "In our tests the cohesive energies of 22 transition metals missed by 0.4 eV per atom on average, and a compound carries its elements' errors in proportion.", "The formation energy is relative to bcc Mo, trigonal Se and orthorhombic S₈."], "caution": "Some of these results are doubtful; see the notes after them.", "structure": {"cell": {"a": 3.238, "c": 12.733}, "sites": [["Mo", "2b", "1/3", "2/3", 0], ["Se", "2b", "1/3", "2/3", 0.367], ["S", "2b", "1/3", "2/3", 0.6195]], "relaxed_in": "r²SCAN+rVV10", "before_relaxation": {"source": "a calculated one from the Open Quantum Materials Database", "space_group": "P6_3mc", "cell": {"a": 3.254, "c": 13.09}, "sites": [["Mo", "2b", "1/3", "2/3", 0], ["Se", "2b", "1/3", "2/3", 0.3692], ["S", "2b", "1/3", "2/3", 0.6171]]}}, "values": {"formation_energy_eV_per_atom": -0.867, "energy_above_hull_meV_per_atom": 6, "cohesive_energy_eV_per_atom": 4.79, "band_gap_eV": 0.93, "gap_is_direct": false, "least_direct_gap_eV": 1.62, "density_g_per_cm3": 5.95, "volume_Å3_per_atom": 19.27, "magnetic_order": "none", "dimensions_of_bonding": 2, "is_polar": true, "nearest_neighbours_Å": {"Mo–S": 2.41, "Mo–Se": 2.52}, "neighbours": {"Mo": "3 S at 2.41 Å, 3 Se at 2.52 Å and 6 Mo at 3.24 Å [MoS₃Se₃ trigonal prism]", "Se": "3 Mo at 2.52 Å", "S": "3 Mo at 2.41 Å"}, "lowest_mixture_of_other_formulas": [{"formula": "Mo3Se4S2", "space_group": "Cmcm", "share_of_atoms": 0.75, "formation_energy_eV_per_atom": -0.834, "structure_is_from": "our own calculations"}, {"formula": "MoS2", "space_group": "P6_3/mmc", "share_of_atoms": 0.25, "formation_energy_eV_per_atom": -0.991, "structure_is_from": "the Materials Project"}], "energy_above_that_mixture_meV_per_atom": 6}, "measured": ["Measured on MoSSe (P3m1): band gap 1.96 eV (film, 1 layer, 13 K, scanning tunnelling spectroscopy).", "Measured on MoSSe (P3m1): optical gap 1.68 eV (film, 1 layer, photoluminescence).", "Measured on MoSSe (Janus 1H monolayer, P3m1): optical gap 1.75 eV (monolayer, 77 K, photoluminescence)."], "notes_on_the_results": {"notes": ["Through its 3 Se and 3 S, Mo shares edges with 6 Mo.", "The strongest bonds, judged by their lengths, form layers, and the shortest contact between those is Se–S at 3.66 Å.", "Another structure of this formula, one from the Materials Project in space group P-6m2, lies 7 meV per atom above the crystal.", "No moments survive from a start with parallel spins.", "The band gap is indirect, from Γ to a point near k = (0.18, 0.18, 0). The least direct gap lies at K. Here k is in the reciprocal axes of the conventional cell.", "At its size, the gap in r²SCAN+rVV10 is typically 20 to 40% too narrow, by our tests, and can be under half the real one."]}, "run_times": {"relaxation_and_ground_state": ["The learned potential PET-MAD, first guess at the structure, which DFT may not use (6 atoms): 13 s on 4 vCPUs (Intel Xeon).", "r²SCAN+rVV10 single point (6 atoms, 98 k-points, spin-polarised): 10 s on 4 vCPUs (AMD EPYC).", "r²SCAN+rVV10 relaxation, 3 runs (6 atoms): from 6 s (98 k-points, 2 steps) to 11 s (432 k-points, 4 steps) on 4 vCPUs (AMD EPYC), summing to 26 s.", "r²SCAN+rVV10 single point with band energies, 3 runs (6 atoms, 300 k-points): from 7 s (bands at 20 k-points) to 11 s (bands at 124 k-points) on 4 vCPUs (AMD EPYC), summing to 25 s.", "Together these used 4.9 vCPU-minutes."]}}